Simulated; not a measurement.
{"formula": "Pd5SnBi", "space_group": "P4/mmm", "property": "Mössbauer parameters", "of": {"nucleus": "119Sn"}, "method": {"name": "r²SCAN", "program": "dft", "known_error": "In our tests its isomer shifts missed 27 measured ones by 0.12 mm/s on average, and its splittings were typically a quarter off, and too large for tin(II)."}, "notes": ["The parameters are for atoms at rest. Velocities are for the γ ray of 23.87 keV. The splitting has the sign of eQVzz, for the excited level's tabulated quadrupole moment Q of −132 mb (Stone, IAEA, INDC(NDS)-0833, 2021).", "The isomer shift is against CaSnO₃ or SnO₂, from the density at the nucleus by a straight line that is fitted to the measured shifts of 27 sites. How well it ranks similar crystals hasn't been tested.", "Spin–orbit coupling is left out, which can move the gradients at and beside Sn and Bi. In our tests it moved some heavy elements' by next to nothing, and Bi's in Bi₂Se₃ by over half."], "caution": "The crystal's structure or ground state is in some doubt; see the notes after the results.", "structure": {"cell": {"a": 4.105, "c": 7.475}, "sites": [["Pd", "1a", 0, 0, 0], ["Pd", "4i", 0, 0.5, 0.2748], ["Sn", "1b", 0, 0, 0.5], ["Bi", "1c", 0.5, 0.5, 0]], "relaxed_in": "r²SCAN", "starting_structure": "a calculated one from the Alexandria database"}, "values": {"sites": {"Sn": {"isomer_shift_mm_per_s": 1.6, "quadrupole_splitting_mm_per_s": 0.37, "Vzz_1e21_V_per_m2": -4.49, "asymmetry": 0, "Vzz_axis": "along c"}}}, "ground_state": {"method": "r²SCAN", "program": "dft", "energy_above_hull_meV_per_atom": 67, "magnetic_order": "none"}, "notes_on_the_results": {"notes": ["By Löwdin's projections, Sn's valence shell holds 1.35 s and 2.71 p electrons, of which the p orbital along the axis of Vzz holds 0.96 electrons, and the two across it 0.87 each on average. These counts move charge from anions to cations, so they compare only between sites with like neighbours, and to about 0.03 electron. In our tests an imbalance of under 0.2 electron followed the gradient poorly. In a few test crystals an s electron was worth about +3.6 mm/s of shift, and a p electron −0.4.", "The remaining notes are on the crystal's structure and ground state.", "Another structure of this formula, one built by analogy with a form of Pd₅SnP, in space group P4/mmm too but with its atoms arranged differently, lies 33 meV per atom below the crystal."]}, "run_times": {"this_property": ["r²SCAN single point with electric field gradients (7 atoms, 3,150 k-points): 6 s on 16 vCPUs (AMD EPYC).", "r²SCAN single point with electric field gradients (7 atoms, 1,452 k-points): 28 s on 4 vCPUs (Intel Xeon).", "r²SCAN single point (7 atoms, 720 k-points): 22 s on 4 vCPUs (Intel Xeon).", "Together these used 4.9 vCPU-minutes."]}}